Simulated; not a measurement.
{"formula": "MgZnSe2", "space_group": "P3m1", "property": "Raman spectrum", "method": {"name": "harmonic modes at Γ, from force constants by displacements in r²SCAN+rVV10, and Born charges and Raman tensors by perturbation theory in r²SCAN, with Placzek's formula for a powder's areas at 532 nm and 300 K, off resonance", "program": "The DFT code, with our own scripts for the modes, their symmetries and their areas", "known_error": "In our tests on 40 insulators, half of 110 measured Raman lines were met within 1.4%, and nine in ten within 7%; the line of largest area was the one that is measured strongest in 8 of 10 crystals (whose spectra we took from memory), and no efficiency was set against a measured one."}, "notes": ["Strongest means of largest area. Widths aren't calculated, and a narrow line may stand taller.", "Only a few kinds of bond are examined in naming a mode's motion, so it may also stretch others.", "The remaining notes are on the crystal's structure and ground state.", "The gap in r²SCAN+rVV10 is typically 20 to 30% too narrow, by our tests."], "caution": "Some of these results are doubtful; see the notes after them.", "values": {"lines_allowed_by_symmetry": 6, "strongest_line_cm-1": 54, "strongest_line_percent_of_area": 57, "strongest_line_efficiency_1e-9_per_cm_per_sr": 60, "total_efficiency_1e-9_per_cm_per_sr": 100, "lines": [{"frequency_cm-1": 54, "symmetry": "E", "area_percent_of_strongest": 100, "kinetic_energy_and_motion": "Se 64%, Zn 22%"}, {"frequency_cm-1": 173, "symmetry": "A1", "area_percent_of_strongest": 29, "kinetic_energy_and_motion": "Se 70%, Zn 28%"}, {"frequency_cm-1": 186, "symmetry": "E", "area_percent_of_strongest": 13, "kinetic_energy_and_motion": "Zn 52%, Se 48%; stretches Zn–Se"}, {"frequency_cm-1": 208, "symmetry": "A1", "area_percent_of_strongest": 14, "kinetic_energy_and_motion": "Se 55%, Zn 45%; stretches Zn–Se"}, {"frequency_cm-1": 294, "symmetry": "A1", "area_percent_of_strongest": 7, "kinetic_energy_and_motion": "Mg 88%; stretches Mg–Se"}, {"frequency_cm-1": 299, "symmetry": "E", "area_percent_of_strongest": 13, "kinetic_energy_and_motion": "Mg 76%, Se 24%; stretches Mg–Se"}], "optical_modes_by_where_symmetry_allows_them": {"Raman and infrared": "3A1 + 3E"}, "mean_electronic_permittivity": 5.24}, "structure": {"cell": {"a": 4.086, "c": 6.706}, "sites": [["Mg", "1a", 0, 0, 0], ["Zn", "1b", "1/3", "2/3", 0.4989], ["Se", "1a", 0, 0, 0.6157], ["Se", "1b", "1/3", "2/3", 0.1341]], "relaxed_in": "r²SCAN+rVV10", "starting_structure": "a calculated one from the Open Quantum Materials Database"}, "ground_state": {"method": "r²SCAN+rVV10", "program": "dft", "energy_above_hull_meV_per_atom": 33, "magnetic_order": "none"}, "notes_on_the_results": {"notes": ["For the three strongest lines, the sites with at least 15% of the kinetic energy are: Se2 (44%), Zn (22%) and Se1 (20%) in the E line at 54 cm⁻¹; Se1 (57%) and Zn (28%) in the A1 line at 173 cm⁻¹; Se2 (54%) and Zn (45%) in the A1 line at 208 cm⁻¹. An element's sites are numbered in the structure's order.", "With a least direct gap of only 2.24 eV in r²SCAN+rVV10, the Raman strengths are rough, and in our test a gap of 1.2 eV gave ZnO the wrong strongest line. They grow fast as a gap narrows, so any error in the gap shows in them, and a laser of 2.33 eV that is near the real gap, or above it, gives other strengths, by resonance.", "Polar modes are given at their transverse frequencies, with only the Raman area that is scattered within about 15 cm⁻¹ of those. Their longitudinal and oblique waves scatter at other frequencies, up to 337 cm⁻¹, and are left out of the lines, the total and the shares.", "A separate calculation of its harmonic spectrum, by frozen waves, found no imaginary mode at its own wavevectors.", "The remaining notes are on the crystal's structure and ground state.", "Another structure of this formula, one from Alexandria in space group Pna2_1, lies 9 meV per atom below the crystal."]}, "run_times": {"this_property": ["r²SCAN+rVV10 finite-difference Γ-point phonons with their ground state (4 atoms, 196 k-points): 18 s on 16 vCPUs (AMD EPYC).", "r²SCAN DFPT permittivity and Born charges with their ground state (4 atoms, 196 k-points, further k-points of its own for the field's response): 31 s on 4 vCPUs (AMD EPYC).", "r²SCAN DFPT Raman tensors and χ⁽²⁾ with their ground state (4 atoms, 144 k-points, 486-point k-mesh for the density and further k-points of its own for the field's response): 1.7 min on 16 vCPUs (AMD EPYC).", "Together these used 34 vCPU-minutes."]}}